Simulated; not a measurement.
{"formula": "CoPd5", "space_group": "P-62m", "property": "magnetic ground state among collinear orders", "method": {"name": "r²SCAN", "program": "dft", "known_error": "On metals of V to Ni other than oxides and halides in our tests, it told rightly whether a magnet has a net moment or is an antiferromagnet in 82 of 96, made strong magnets' net moments 14% too large on average, and gave moments to 13 of 22 that have no magnetic order. Its competing phases and elements may have used any of our builds. Put on one zero, their energies agreed within 0.13 meV per atom in nine of ten, but about one magnetic run in fifty ended in another state."}, "notes": ["The moments are spins alone, and a site's is that within a sphere whose radius is about 0.4 of its atom's shortest bond.", "A label such as Pd1 counts that element's sites, in the structure's order.", "Moments that are too large can reverse the polarisation's sign, as they do in iron.", "r²SCAN puts the magnetic metals Cr, Fe and Co too low in energy beside many of their compounds, so one that has been made can seem unstable, most of all where that element is among its competing phases.", "In our tests r²SCAN made most magnetic metals' net moments too large, a few by over half. A weak moment can be several times too large, and even a large one may not be real."], "caution": "Some of these results are doubtful; see the notes after them.", "values": {"magnetic_order": "ferromagnetic", "kind_of_order_is_decided_in_this_method": true, "net_moment_μB_per_formula_unit": 3.96, "magnetisation_T": 0.53, "site_moments_μB": {"Co": 2.43, "Pd1": 0.35, "Pd2": 0.33}, "spin_polarisation_at_fermi_level_percent": -73, "list_of_orders": [{"order": "parallel spins", "energy_meV_per_magnetic_atom": 0}, {"order": "spins opposed in none of the Co–Co pairs at 4.49 Å and 1/3 at 4.73 Å", "energy_meV_per_magnetic_atom": 26}, {"order": "spins opposed in none of the Co–Co pairs at 4.49 Å and 2/3 at 4.73 Å", "energy_meV_per_magnetic_atom": 54}, {"order": "spins opposed in all of the Co–Co pairs at 4.49 Å and 2/3 at 4.73 Å", "energy_meV_per_magnetic_atom": 62}]}, "structure": {"cell": {"a": 4.73, "c": 4.487}, "sites": [["Co", "1a", 0, 0, 0], ["Pd", "2c", "1/3", "2/3", 0], ["Pd", "3g", 0.3262, 0, 0.5]], "relaxed_in": "r²SCAN", "starting_structure": "a calculated one from the Alexandria database"}, "ground_state": {"method": "r²SCAN", "program": "dft", "energy_above_hull_meV_per_atom": 44}, "notes_on_the_results": {"notes": ["By their coarse meshes of k-points, the list's energies can be several meV off.", "The polarisation is averaged over about 0.1 eV, and is negative since it favours the minority spin.", "Another structure of this formula, one from Alexandria in space group Cmmm, lies 39 meV per atom below the crystal.", "This is the lowest state found from seven collinear starts. The list's distances and energies, per Co, are from rougher runs with fewer k-points, on the structure relaxed from parallel spins. With the two compared states relaxed and with the full k-points, the best other state lies 13.9 meV per Co higher. The best other state turns over less often than the simplest orders do, as with two layers up and two down, or unevenly, as with one spin in four. Against parallel spins, the lowest of the simplest lies at +41 meV per Co with the full k-points. The list leaves out further states, from +269 up."]}}